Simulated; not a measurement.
{"formula": "W3GaAl3Ge2", "space_group": "C2", "property": "relaxed structure and formation energy", "method": {"name": "r²SCAN", "program": "our DFT code", "known_error": "On alloys and other crystals with few anions or none in our tests, it missed measured formation enthalpies by 0.05 eV per atom and volumes by 1.5% on average. Its competing phases and elements may have used any of our builds. Put on one zero, their energies agreed within 0.13 meV per atom in nine of ten, but about one magnetic run in fifty ended in another state."}, "notes": ["A learned potential took the relaxation's first steps, and DFT finished it. No distortion of lower symmetry was looked for, except any that an order of spins or orbitals brings, so the crystal may be unstable against one.", "The values with spin–orbit coupling rest on a further run, with no atom moved. All the others leave it out. In our tests on six compounds, our DFT code and VASP differed by 0.01 eV per atom on average in the coupling's effect on the formation energy.", "The hull is built from a list of measured and predicted phases of these elements, in the same method. Most of those were relaxed by a learned potential and then loosely by DFT, which in a few left the potential's cell as it was.", "In our tests the cohesive energies of 22 transition metals missed by 0.4 eV per atom on average, and a compound carries its elements' errors in proportion.", "The states at the Fermi level are averaged over about 0.1 eV.", "A label such as W1 counts that element's sites, in the structure's order.", "Our list of phases has no other structure of this formula, so none was compared."], "structure": {"cell": {"a": 4.83, "b": 8.357, "c": 6.672, "beta": 90.31}, "sites": [["W", "2a", 0, 0, 0], ["W", "4c", 0.2333, 0.7679, 0.6611], ["Ga", "2a", 0, 0.6697, 0], ["Al", "2a", 0, 0.3376, 0], ["Al", "4c", 0.2434, 0.098, 0.6704], ["Ge", "4c", 0.2345, 0.4353, 0.6688]], "relaxed_in": "r²SCAN", "before_relaxation": {"source": "a calculated one, made by putting other elements into a structure from the Materials Project or the Crystallography Open Database and relaxing it with the learned potential PET-OMat", "space_group": "C2", "cell": {"a": 4.87, "b": 8.442, "c": 6.698, "beta": 90.25}, "sites": [["W", "2a", 0, 0, 0], ["W", "4c", 0.2336, 0.7672, 0.6619], ["Ga", "2a", 0, 0.6686, 0], ["Al", "2a", 0, 0.3366, 0], ["Al", "4c", 0.2431, 0.0978, 0.6699], ["Ge", "4c", 0.2353, 0.4349, 0.6681]]}}, "values": {"formation_energy_eV_per_atom": -0.066, "energy_above_hull_meV_per_atom": 42, "cohesive_energy_eV_per_atom": 5.1, "band_gap_eV": 0.0, "states_at_fermi_level_per_eV_per_atom": 0.26, "unenhanced_sommerfeld_coefficient_mJ_per_K2_per_mol_of_atoms": 0.61, "density_g_per_cm3": 10.45, "volume_Å3_per_atom": 14.96, "magnetic_order": "none", "formation_energy_with_spin_orbit_eV_per_atom": -0.052, "band_gap_with_spin_orbit_eV": 0.0, "states_at_fermi_level_with_spin_orbit_per_eV_per_atom": 0.28, "dimensions_of_bonding": 3, "is_polar": true, "nearest_neighbours_Å": {"Ga–Al": 2.59, "W–Ge": 2.61, "Al–Ge": 2.62}, "neighbours": {"W1": "2 Ge at 2.61 Å, 5 Al (2 at 2.63, 2 at 2.77 and 1 at 2.82 Å), 3 Ga (1 at 2.76 and 2 at 2.80 Å) and 4 W (2 at 3.19 and 2 at 3.43 Å)", "W2": "4 Ge at 2.61 to 2.80 Å, 5 Al at 2.63 to 2.84 Å, 1 Ga at 2.66 Å and 4 W at 3.11 to 3.43 Å", "Ga": "5 Al (2 at 2.59, 1 at 2.78 and 2 at 2.79 Å) and 5 W (2 at 2.66, 1 at 2.76 and 2 at 2.80 Å)", "Al1": "2 Ge at 2.62 Å, 5 W (2 at 2.66, 2 at 2.77 and 1 at 2.82 Å), 3 Ga (1 at 2.78 and 2 at 2.79 Å) and 2 Al at 3.20 Å", "Al2": "1 Ga at 2.59 Å, 5 W (2 at 2.63, 2 at 2.76 and 1 at 2.84 Å), 4 Ge at 2.64 to 2.82 Å and 4 Al at 3.20 to 3.37 Å", "Ge": "5 W at 2.61 to 2.80 Å and 5 Al at 2.62 to 2.82 Å"}, "shortest_distances_of_other_pairs_Å": {"Ga–Ge": 3.17, "Ge–Ge": 3.19}, "lowest_mixture_of_other_formulas": [{"formula": "W3Al8", "space_group": "C2/m", "share_of_atoms": 0.364, "formation_energy_eV_per_atom": -0.2, "structure_is_by_analogy": true}, {"formula": "W3Al", "space_group": "Pm-3n", "share_of_atoms": 0.275, "formation_energy_eV_per_atom": -0.082, "structure_is_by_analogy": true}, {"formula": "Ge", "share_of_atoms": 0.222}, {"formula": "WGa4", "space_group": "Im-3m", "share_of_atoms": 0.139, "formation_energy_eV_per_atom": -0.091, "structure_is_by_analogy": true}], "energy_above_that_mixture_meV_per_atom": 42}, "notes_on_the_results": {"notes": ["The formation energy is relative to bcc W, α-Ga, fcc Al and diamond Ge.", "No lower state came from starting with parallel spins.", "Its electrons could fill whole bands, but these overlap the next by at least 1.46 eV."]}, "run_times": {"relaxation_and_ground_state": ["The learned potential PET-MAD, first guess at the structure, which DFT may not use (9 atoms): 11 s on 4 vCPUs (AMD EPYC).", "Our DFT code, r²SCAN single point, 5 runs (9 atoms): from 11 s (75 k-points, spin-polarised) to 69 s (600 k-points) on 4 vCPUs, summing to 2.3 min.", "Our DFT code, r²SCAN relaxation (9 atoms, 288 k-points, 7 steps): 45 s on 4 vCPUs (Intel Xeon Platinum 8488C).", "Our DFT code, r²SCAN single point with band energies (9 atoms, 320 k-points, bands at 438 k-points): 50 s on 4 vCPUs (Intel Xeon 6975P-C).", "Our DFT code, r²SCAN single point with density of states (9 atoms, 144 k-points, 1,152-point k-mesh for the density of states): 38 s on 4 vCPUs (Intel Xeon Platinum 8488C).", "Our DFT code, r²SCAN+SOC single point with density of states (9 atoms, 144 k-points, 1,152-point k-mesh for the density of states): 4 s on one H100 GPU.", "Together these used 19 vCPU-minutes and 4 s of an H100."]}}